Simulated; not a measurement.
{"formula": "Sr2Au7Ge", "space_group": "P-4m2", "property": "Bader charges", "method": {"name": "r²SCAN, with Bader's analysis of the density", "program": "our DFT code", "known_error": "In our tests on over 100 crystals, our DFT code's and VASP's mean charges of an element differed by 0.01 e in the median, and by about 0.3 e at most, in perchlorates, where our DFT code's match a calculation with all the electrons."}, "notes": ["Sites are numbered by element in the order of the structure's list, and are given only where an element's atoms differ by 0.05 e or more.", "A Bader charge is not an oxidation state: in a salt it's usually smaller, and in an alloy it also counts how the atoms share the space.", "Our own script averages the atoms' charges, and gives any maximum of the density on a bond between two like atoms of a non-metal or metalloid to those atoms.", "Electrons between the atoms, as in an electride, count as an atom's unless the density has a maximum there.", "The values leave out spin–orbit coupling."], "values": {"mean_charges_e": {"Sr": 1.49, "Au": -0.46, "Ge": 0.26}, "charges_of_unlike_sites_e": {"Au1": -0.22, "Au2": -0.22, "Au3": -0.37, "Au4": -0.66, "Au5": -0.56}, "mean_basin_volumes_Å3": {"Sr": 18.7, "Au": 24.0, "Ge": 19.1}}, "structure": {"cell": {"a": 4.212, "c": 12.646}, "sites": [["Sr", "2g", 0, 0.5, 0.25], ["Au", "1a", 0, 0, 0], ["Au", "1b", 0.5, 0.5, 0], ["Au", "1c", 0.5, 0.5, 0.5], ["Au", "2g", 0, 0.5, 0.6411], ["Au", "2g", 0, 0.5, 0.8526], ["Ge", "1d", 0, 0, 0.5]], "relaxed_in": "r²SCAN", "starting_structure": "a calculated one from the Alexandria database"}, "ground_state": {"method": "r²SCAN", "program": "our DFT code", "energy_above_hull_meV_per_atom": 94, "magnetic_order": "none"}, "run_times": {"this_property": ["Our DFT code, r²SCAN single point with Bader charges (10 atoms, 392 k-points): 61 s on 4 vCPUs (Intel Xeon)."]}}